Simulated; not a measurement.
{"formula": "Pd4Pt2Au", "space_group": "C2/m", "property": "Mössbauer parameters", "of": {"nucleus": "197Au"}, "method": {"name": "r²SCAN", "program": "dft", "known_error": "Those of linear gold(I) were 11 to 38% too small, and those of square-planar gold(III) up to 1.9 mm/s off, most of all where the measured one is near zero. These runs use the DFT code's usual PAW data, as the ground state did."}, "notes": ["The hyperfine field rests on the calculated magnetic order, leaves out its orbital and dipolar parts, which can be as large, and isn't given as a value. It has hardly been tested at this nucleus, and may be several times off.", "Spin–orbit coupling is left out, which can move the gradients at and beside Pt and Au. In our tests it moved some heavy elements' by next to nothing, and Bi's in Bi₂Se₃ by over half.", "The gradients are those of the magnetic state, whose order, uneven filling of the orbitals or slight distortion can give a site a gradient or an asymmetry that the structure's symmetry forbids.", "Where the asymmetry is near 1, the signs and Vzz's axis say little."], "caution": "The crystal's structure or ground state is in some doubt; see the notes after the results.", "values": {"sites": {"Au": {"isomer_shift_mm_per_s": null, "quadrupole_splitting_mm_per_s": -0.13, "Vzz_1e21_V_per_m2": -1.1, "asymmetry": 0.88, "Vzz_axis": "at 51° to its shortest bond (to Pd)", "contact_hyperfine_field_T": null}}}, "structure": {"cell": {"a": 8.776, "b": 3.939, "c": 6.289, "beta": 98.44}, "sites": [["Pd", "4i", 0.2848, 0, 0.8545], ["Pd", "4i", 0.4289, 0, 0.2893], ["Pt", "4i", 0.1441, 0, 0.4317], ["Au", "2a", 0, 0, 0]], "relaxed_in": "r²SCAN", "starting_structure": "a calculated one from the Alexandria database"}, "ground_state": {"method": "r²SCAN", "program": "dft", "energy_above_hull_meV_per_atom": 25, "magnetic_order": "ferromagnetic", "kind_of_order_is_decided_in_this_method": false}, "notes_on_the_results": {"notes": ["The parameters are for atoms at rest. Velocities are for the γ ray of 77.3 keV. The splitting has the sign of eQVzz, for the ground level's tabulated quadrupole moment Q of +547 mb (Stone, IAEA, INDC(NDS)-0833, 2021).", "At Au the isomer shift comes out as +0.93 mm/s.", "At Au the calculation gives a contact hyperfine field of −14.5 T, counted as positive along the crystal's net spin moment.", "By Löwdin's projections in the DFT code, Au's d orbitals hold 9.69 electrons, and dxy + dx²−y² − (dxz + dyz)/2 − dz² is +0.02, with z along the axis of Vzz. These counts move charge from anions to cations, so they compare only between sites with like neighbours, and to about 0.03 electron. A positive imbalance makes Vzz more positive, but uneven p orbitals, which aren't counted, often outweigh it.", "The isomer shift is against a source in Pt, from the density at the nucleus by a straight line that is fitted to the measured shifts of 12 sites. It misses those by nearly a fifth of their range, so the shift isn't given as a value.", "The remaining notes are on the crystal's structure and ground state.", "The magnetic order is undecided, since the lowest states are too close to rank with confidence. DFT often gives a metal weak moments that the real one lacks, so this one's may not be real.", "The moments vanish in a run with spin–orbit coupling, so the magnetic order that is given may exist only without it."]}, "run_times": {"this_property": ["r²SCAN single point with electric field gradients (7 atoms, 3,750 k-points, spin-polarised): 3.7 min on 16 vCPUs (Intel Xeon).", "r²SCAN single point with electric field gradients on a coarser k-mesh as a check (7 atoms, 1,920 k-points, spin-polarised): 78 s on 16 vCPUs (Intel Xeon).", "r²SCAN single point (7 atoms, 810 k-points, spin-polarised): 51 s on 16 vCPUs (AMD EPYC).", "Together these used 94 vCPU-minutes."]}}